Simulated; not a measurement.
{"formula": "Ti8PtAg3", "space_group": "P4/mmm", "property": "electric field gradients and quadrupole couplings", "method": {"name": "r²SCAN", "program": "dft", "known_error": "These runs use's own PAW data, which differ from the ground state's."}, "notes": ["The gradients are for atoms at rest. Vzz is the tensor's principal value of largest size. A coupling is the size of eQVzz/h, for the isotope's tabulated quadrupole moment Q (Stone, IAEA, INDC(NDS)-0833, 2021). A site's number counts its element's sites in the structure's order.", "Spin–orbit coupling is left out, which can move the gradients at and beside Pt. In our tests it moved some heavy elements' by next to nothing, and Bi's in Bi₂Se₃ by over half.", "We haven't compared a gradient at Pt with measurement, so the known error doesn't cover it."], "values": {"sites": {"Ti1": {"Vzz_1e21_V_per_m2": 2.06, "asymmetry": 0.0, "isotope": "49Ti", "quadrupole_coupling_size_MHz": 12.3, "highest_NQR_line_MHz": 2.64}, "Ti2": {"Vzz_1e21_V_per_m2": 0.61, "asymmetry": 0.0, "isotope": "49Ti", "quadrupole_coupling_size_MHz": 3.62, "highest_NQR_line_MHz": 0.777}, "Ti3": {"Vzz_1e21_V_per_m2": 0.44, "asymmetry": 0.0, "isotope": "49Ti", "quadrupole_coupling_size_MHz": 2.62, "highest_NQR_line_MHz": 0.562}, "Ti4": {"Vzz_1e21_V_per_m2": 0.69, "asymmetry": 0.0, "isotope": "49Ti", "quadrupole_coupling_size_MHz": 4.1, "highest_NQR_line_MHz": 0.879}, "Pt": {"Vzz_1e21_V_per_m2": -17.0, "asymmetry": 0.0, "Vzz_axis": "along c"}, "Ag1": {"Vzz_1e21_V_per_m2": -5.56, "asymmetry": 0.0}, "Ag2": {"Vzz_1e21_V_per_m2": -5.78, "asymmetry": 0.0}}}, "structure": {"cell": {"a": 2.994, "c": 22.576}, "sites": [["Ti", "2g", 0, 0, 0.1566], ["Ti", "2g", 0, 0, 0.3316], ["Ti", "2h", 0.5, 0.5, 0.0761], ["Ti", "2h", 0.5, 0.5, 0.4125], ["Pt", "1a", 0, 0, 0], ["Ag", "1b", 0, 0, 0.5], ["Ag", "2h", 0.5, 0.5, 0.2434]], "relaxed_in": "r²SCAN", "starting_structure": "a guess, made by putting other elements into a structure that a learned potential had relaxed, and scaling its cell"}, "ground_state": {"method": "r²SCAN", "program": "dft", "energy_above_hull_meV_per_atom": 56, "magnetic_order": "none"}, "notes_on_the_results": {"notes": ["By Löwdin's projections in the DFT code, Pt's d orbitals hold 8.96 electrons, and dxy + dx²−y² − (dxz + dyz)/2 − dz² is +0.02, with z along the axis of Vzz. These counts move charge from anions to cations, so they compare only between sites with like neighbours, and to about 0.03 electron. A positive imbalance makes Vzz more positive, but uneven p orbitals, which aren't counted, often outweigh it.", "The gradient at Pt is what is left of large parts that cancel.", "At Ti1, Ti2, Ti3, Ti4, Ag1 and Ag2, a coarser mesh of k-points may change the gradient by up to a quarter, or by 0.04 × 10²¹ V/m² where it is small."]}, "run_times": {"this_property": ["r²SCAN single point with electric field gradients (12 atoms, 900 k-points): 43 s on 4 vCPUs (Intel Xeon).", "r²SCAN single point with electric field gradients on a coarser k-mesh as a check (12 atoms, 576 k-points): 61 s on 4 vCPUs (Intel Xeon).", "r²SCAN single point (12 atoms, 576 k-points): 73 s on 4 vCPUs (Intel Xeon).", "Together these used 12 vCPU-minutes."]}}